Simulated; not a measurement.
{"formula": "CaFeCoGe2", "space_group": "I-4m2", "property": "plasma frequency and Fermi velocity", "method": {"name": "r²SCAN", "program": "The DFT code and BoltzTraP2 26.3.1", "known_error": "In our tests on 28 metals, its plasma frequencies missed the measured ones by 13% in the median and were mostly too high, most of all in the magnets Fe and FeSn, at 1.7 and 2.6 times the measured."}, "notes": ["BoltzTraP2 interpolated the bands from 140 irreducible k-points. The sums over the Fermi surface are at 300 K, without spin–orbit coupling. The plasma frequency is Drude's, unscreened. All electrons are taken to have one mean free path λ, which isn't calculated. Correlations that make electrons heavier are left out.", "These are the figures of the magnetic order that is given, and can change much with that order.", "The remaining notes are on the crystal's structure and ground state.", "r²SCAN puts the magnetic metals Cr, Fe and Co too low in energy beside many of their compounds, so one that has been made can seem unstable, most of all where that element is among its competing phases.", "r²SCAN can give a metal moments that are too large, or that the real one lacks, and can choose the wrong order."], "caution": "The crystal's structure or ground state is in some doubt; see the notes after the results.", "structure": {"cell": {"a": 3.997, "c": 10.498}, "sites": [["Ca", "2a", 0, 0, 0], ["Fe", "2c", 0, 0.5, 0.25], ["Co", "2d", 0, 0.5, 0.75], ["Ge", "4e", 0, 0, 0.3735]], "relaxed_in": "r²SCAN", "starting_structure": "a calculated one from the Alexandria database"}, "values": {"plasma_frequency_eV": 2.38, "rms_fermi_velocity_1e5_m_per_s": 2.71, "resistivity_times_mean_free_path_1e-16_ohm_m2": 25.1, "lowest_plasma_frequency_eV": 1.15, "highest_plasma_frequency_eV": 2.8, "resistivity_times_mean_free_path_along_best_axis_1e-16_ohm_m2": 18.4, "resistivity_times_mean_free_path_along_worst_axis_1e-16_ohm_m2": 91.2}, "ground_state": {"method": "r²SCAN", "program": "dft", "energy_above_hull_meV_per_atom": 100, "magnetic_order": "antiferromagnetic"}, "notes_on_the_results": {"notes": ["The plasma frequency is 2.80 eV in the ab plane and 1.15 along c, with a root mean square of 2.38. On their own k-mesh, these sums have 0.49 states per eV and atom at the Fermi level.", "The resistivity times λ is 18.4 × 10⁻¹⁶ Ω m² in the ab plane and 91.2 along c, with a harmonic mean of 25.1.", "The remaining notes are on the crystal's structure and ground state.", "Against the structure on which the magnetic orders were first compared, the lowest one's relaxation strains the crystal by up to 2.7% and shifts atoms by up to 0.05 Å."]}, "run_times": {"this_property": ["r²SCAN single point with band energies, 3 runs (10 atoms, 576 k-points, spin-polarised): from 26 s (bands at 56 k-points) to 56 s (bands at 320 k-points) on 16 vCPUs (AMD EPYC), summing to 1.9 min.", "BoltzTraP2, band interpolation and Boltzmann transport, 2 runs (10 atoms, 14 bands): 3 s (56 irreducible k-points) and 4 s (140 irreducible k-points) on 4 vCPUs (AMD EPYC).", "Together these used 31 vCPU-minutes."]}}